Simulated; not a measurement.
{"formula": "C9H10ClN3O", "space_group": "P-1", "property": "refractive index and optical absorption", "method": {"name": "r²SCAN+rVV10 by independent particles, moved to HSE06's gap, without excitons, local fields, phonons or spin–orbit coupling", "program": "dft", "known_error": "In our tests on three crystals of molecules or rare-gas atoms the refractive index was 6 to 9% too high, partly because their relaxed cells are denser than the measured ones."}, "notes": ["Local fields, which are strong in a molecule or a molecular ion, would lower the index most along its bonds, and can halve the birefringence, though they hardly changed a carbonate's.", "The onsets rest on HSE06's gap, which is too narrow in such crystals, and leave out excitons, which lower a real edge and so take back much of that error, or reverse it. In our two tests, that gap lay 0.3 and 0.4 eV above the measured edge of absorption.", "Coordinates of k are in the reciprocal axes of the conventional cell.", "The remaining notes are on the crystal's structure and ground state.", "In a crystal of molecules, the gap in r²SCAN+rVV10 was typically 35 to 45% narrower than by G₀W₀ in our tests."], "structure": {"cell": {"a": 5.893, "b": 7.185, "c": 10.733, "alpha": 83.54, "beta": 80.18, "gamma": 77.64}, "sites": [["C", "2i", 0.0331, 0.2817, 0.3848], ["C", "2i", 0.0577, 0.2074, 0.0364], ["C", "2i", 0.1594, 0.0114, 0.2388], ["C", "2i", 0.1264, 0.3119, 0.9253], ["C", "2i", 0.1773, 0.6765, 0.5082], ["C", "2i", 0.2184, 0.1342, 0.1195], ["C", "2i", 0.2195, 0.9289, 0.6155], ["C", "2i", 0.3567, 0.3396, 0.9033], ["C", "2i", 0.4421, 0.1736, 0.0868], ["H", "2i", 0.0346, 0.4005, 0.3115], ["H", "2i", 0.0053, 0.371, 0.859], ["H", "2i", 0.0815, 0.8959, 0.2177], ["H", "2i", 0.1207, 0.8159, 0.9437], ["H", "2i", 0.1213, 0.7142, 0.4151], ["H", "2i", 0.2019, 0.2506, 0.4201], ["H", "2i", 0.2638, 0.5259, 0.5136], ["H", "2i", 0.3225, 0.9484, 0.2768], ["H", "2i", 0.4623, 0.8361, 0.4631], ["H", "2i", 0.428, 0.8827, 0.8505], ["O", "2i", 0.2963, 0.0642, 0.6433], ["N", "2i", 0.007, 0.8856, 0.6656], ["N", "2i", 0.3329, 0.7979, 0.5313], ["N", "2i", 0.4875, 0.7252, 0.0199], ["Cl", "2i", 0.4491, 0.4714, 0.7641]], "relaxed_in": "r²SCAN+rVV10", "starting_structure": "a measured one from the Crystallography Open Database"}, "values": {"refractive_index_at_long_wavelengths": 1.74, "electronic_permittivity": 3.04, "refractive_index_at_589_nm": 1.77, "refractive_index_at_589_nm_by_polarisation": {"at 32° from b": 1.63, "at 36° from a": 1.78, "at 55° from a": 1.9}, "birefringence_at_long_wavelengths": 0.247, "birefringence_at_589_nm": 0.274, "abbe_number": 33, "onset_of_direct_absorption_at_1_per_μm_eV": 4.93, "onset_above_band_gap_eV": 0.62, "onset_of_direct_absorption_at_10_per_μm_eV": 5.19, "direct_absorption_at_589_nm_per_μm": 0, "efficiency_of_an_ideal_solar_cell_0.5_μm_thick_by_direct_absorption_percent": 0.0}, "ground_state": {"method": "r²SCAN+rVV10", "program": "dft", "energy_above_hull_meV_per_atom": 235, "magnetic_order": "none"}, "notes_on_the_results": {"notes": ["Every transition is moved up by 1.07 eV, which makes the least direct gap 4.35 eV, as in HSE06. The band gap in HSE06 is 4.31 eV, and without phonons nothing is absorbed between the two.", "The transition across r²SCAN+rVV10's least direct gap, at a point near k = (0.04, 0.27, −0.2), is forbidden or nearly so: its Kane energy 2|p|²/m is under 0.01 eV. The first transition at that point whose mean Kane energy is 1 eV or more lies 1.29 eV higher.", "Direct absorption that is under 1 per μm, but can still matter in a thick piece, begins at the least direct gap of 4.35 eV.", "Some polarisation reaches 1 per μm at 4.60 eV, and at 5.27 eV all of them do, a spread of 0.67 eV. The first polarisation lies at 14° from a and the last at 17° from b, 72° apart. In between, the strongest absorption falls back to 0.91 per μm, at 4.84 eV.", "Up to 11 eV, the mean ε₂, smoothed by 0.1 eV, has peaks of 2.8 at 5.8 eV and 2.5 at 6.9 eV.", "The remaining notes are on the crystal's structure and ground state.", "Its volume ends 8% smaller than in the measured structure from which it began. The calculation leaves out thermal and zero-point expansion."]}, "run_times": {"this_property": ["HSE06 single point with band energies (48 atoms, 18 k-points, bands at 9 k-points): 26 s on 16 vCPUs (AMD EPYC).", "r²SCAN+rVV10 single point with independent-particle optics (48 atoms, 40 k-points, 184 bands, k·p interpolation between the k-points): 32 s on 16 vCPUs (AMD EPYC).", "r²SCAN+rVV10 single point with independent-particle optics (48 atoms, 40 k-points, 1 k-point for the optics, 66 empty bands): 18 s on 16 vCPUs (AMD EPYC).", "Together these used 20 vCPU-minutes."]}}